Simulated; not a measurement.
{"material": "amorphous Ge₀.₉Ti₀.₁O₂ on GaN", "family": "amorphous insulators on GaN and silicon carbide", "design": {"channel": "GaN", "host": "Ge", "guest": "Ti", "share": 0.1, "nitrogen": 0}, "what": "one cell of amorphous Ge₀.₉Ti₀.₁O₂", "formula": "Ti4Ge34O76", "method": "Quenched from the melt with the learned potential PET-MAD, which also gave the vibrations, and relaxed with its cell in r²SCAN (our DFT code). The gap with vibrations is from one snapshot, so its difference from the gap at rest is noisy. A gap is at Γ. It passes over one filled level for every 20 anions, and up to as many empty ones that are spread over fewer than ten atoms. The optical permittivity is from r²SCAN in VASP.", "check_against_measurements": {"summary": "Barriers for holes were compared with 18 photoemission values from three groups, mostly of simple oxides on GaN. A change of insulator within one group's values was 0.63 eV off, against 1.03 eV for predicting no change, but among the metal oxides alone it was hardly better than predicting no change. Barriers for electrons failed the same check (1.6 eV off, no better than no change), and oxynitrides, the interface's own dipole and the other properties are unchecked.", "properties": {"barrier for holes": {"bar": "missed, with an error in a change of 0.63 eV, where 0.5 was allowed and predicting no change gives 1.03", "least_change_taken_as_resolved": "0.65 eV"}}, "failed": {"barrier for electrons": "an error in a change of 1.63 eV, against a bar of 0.50 and 1.60 for predicting no change"}}, "known_limit": "Against 12 measured cases on GaN and SiC, ten of this method's conduction edges were within about 0.8 eV, as often high as low. MgO's was about 3 eV too low, and that of an oxide of Al and Ti 1.5 eV too high. So a change in the barrier for electrons between insulators was no better than predicting none.", "caveats": ["By our own rule, a cell is partly crystallised if its cations' strongest Bragg peak is over half a perfect crystal's. Glassy ones have 0.15 to 0.4 of it, and some lie between.", "The hybrid's gaps of these glasses can miss those of real films by about 2 eV either way. Silica's is 9.9 eV against a measured 8.9 (Afanas'ev and Stesmans, 2000), and MgO's barriers on GaN are 2.3 eV for holes and 0.1 for electrons, against a measured 1.2 and 2.8 (Supardan and colleagues, 2019)."], "quench_ps": 14.4, "partly_crystallised": false, "density_g_cm3": 3.34, "optical_permittivity_zz": 2.577, "gap_ev": {"r2scan": 4.05, "hse06": 5.248, "dielectric_dependent_pbe0": 7.465, "dielectric_dependent_pbe0_with_vibrations": 7.197}, "cations": {"Ge": {"anions_around": 4.029, "median_bond_angstrom": 1.752}, "Ti": {"anions_around": 4.25, "median_bond_angstrom": 1.816}}, "largest_force_left_ev_angstrom": 0.049, "structure_from_learned_potential": {"lattice_angstrom": [[12.374, 0.0, 0.0], [0.0, 12.374, 0.0], [0.0, 0.0, 12.374]], "sites_fractional": [["Ge", 0.8048, 0.1628, 0.4317], ["O", 0.9085, 0.8323, 0.8903], ["O", 0.2209, 0.3213, 0.0629], ["O", 0.0488, 0.6495, 0.8489], ["O", 0.5279, 0.8425, 0.5253], ["O", 0.8251, 0.8222, 0.3523], ["Ge", 0.4704, 0.7259, 0.4739], ["Ge", 0.7464, 0.2009, 0.7948], ["O", 0.4159, 0.6517, 0.5827], ["Ti", 0.7975, 0.7491, 0.2289], ["O", 0.0407, 0.837, 0.7078], ["O", 0.955, 0.7593, 0.5198], ["Ti", 0.7588, 0.2883, 0.0343], ["O", 0.3352, 0.0526, 0.751], ["O", 0.4974, 0.981, 0.3435], ["O", 0.888, 0.2111, 0.7905], ["O", 0.1657, 0.475, 0.2044], ["Ti", 0.0855, 0.7117, 0.2013], ["O", 0.937, 0.4333, 0.8285], ["O", 0.0022, 0.9502, 0.4832], ["Ge", 0.2402, 0.8213, 0.3921], ["Ge", 0.979, 0.5422, 0.9083], ["O", 0.2607, 0.5673, 0.4479], ["O", 0.3131, 0.3454, 0.3094], ["Ge", 0.9562, 0.1279, 0.0833], ["Ge", 0.5775, 0.6839, 0.1054], ["O", 0.0546, 0.497, 0.0186], ["O", 0.1386, 0.8058, 0.2917], ["O", 0.499, 0.4285, 0.7665], ["O", 0.4573, 0.4514, 0.4715], ["O", 0.6132, 0.0513, 0.5391], ["O", 0.3686, 0.7581, 0.3784], ["O", 0.6956, 0.2088, 0.9272], ["O", 0.2122, 0.6715, 0.1467], ["Ge", 0.5084, 0.9766, 0.4856], ["Ge", 0.8673, 0.918, 0.4509], ["O", 0.6521, 0.4855, 0.5838], ["O", 0.0979, 0.2593, 0.2629], ["O", 0.8576, 0.5607, 0.4387], ["Ge", 0.3603, 0.529, 0.5396], ["Ge", 0.1817, 0.4558, 0.0648], ["O", 0.6929, 0.3062, 0.7168], ["Ge", 0.0703, 0.8536, 0.5667], ["O", 0.7227, 0.2915, 0.1762], ["O", 0.6695, 0.6794, 0.212], ["O", 0.8106, 0.822, 0.1062], ["Ge", 0.9594, 0.2771, 0.284], ["Ge", 0.3842, 0.1716, 0.5538], ["O", 0.1133, 0.4071, 0.4191], ["O", 0.2028, 0.9439, 0.861], ["Ge", 0.426, 0.8676, 0.0491], ["Ge", 0.3713, 0.9931, 0.2781], ["Ge", 0.1238, 0.5434, 0.4573], ["Ge", 0.33, 0.6458, 0.0721], ["O", 0.3578, 0.909, 0.1658], ["Ge", 0.729, 0.5477, 0.9294], ["O", 0.6981, 0.5304, 0.7935], ["O", 0.6815, 0.2149, 0.3866], ["Ge", 0.2007, 0.9981, 0.7259], ["Ge", 0.927, 0.5409, 0.318], ["Ge", 0.1841, 0.2384, 0.6902], ["O", 0.4527, 0.6237, 0.1416], ["Ge", 0.5888, 0.5032, 0.4575], ["O", 0.2912, 0.1421, 0.9641], ["O", 0.1676, 0.767, 0.4996], ["O", 0.0279, 0.7976, 0.0953], ["O", 0.9146, 0.1609, 0.2154], ["O", 0.2899, 0.5274, 0.0063], ["O", 0.807, 0.1493, 0.5719], ["O", 0.3491, 0.1259, 0.2352], ["O", 0.4597, 0.2506, 0.6439], ["O", 0.3098, 0.4494, 0.6421], ["O", 0.5157, 0.2872, 0.2357], ["O", 0.7127, 0.0695, 0.7508], ["O", 0.7385, 0.4236, 0.9933], ["O", 0.8974, 0.2412, 0.0197], ["Ge", 0.6434, 0.3094, 0.2908], ["O", 0.0954, 0.1225, 0.0667], ["O", 0.0697, 0.3212, 0.6819], ["Ti", 0.9159, 0.6327, 0.5648], ["O", 0.6534, 0.4394, 0.3495], ["O", 0.5555, 0.8221, 0.0796], ["O", 0.8193, 0.0329, 0.3797], ["O", 0.9258, 0.4151, 0.2528], ["O", 0.1847, 0.9397, 0.6027], ["O", 0.2843, 0.2921, 0.7804], ["O", 0.9074, 0.2578, 0.4119], ["O", 0.9087, 0.0045, 0.0366], ["O", 0.6275, 0.6254, 0.9873], ["O", 0.4317, 0.9683, 0.9518], ["O", 0.2696, 0.9579, 0.3703], ["O", 0.574, 0.6414, 0.4242], ["Ge", 0.4025, 0.2385, 0.3019], ["Ge", 0.9652, 0.7497, 0.7889], ["O", 0.0907, 0.275, 0.8945], ["O", 0.1238, 0.118, 0.734], ["O", 0.7931, 0.915, 0.5761], ["O", 0.395, 0.0313, 0.5495], ["Ge", 0.3917, 0.3544, 0.7124], ["O", 0.0589, 0.603, 0.3415], ["Ge", 0.1723, 0.2117, 0.9895], ["Ge", 0.3192, 0.0257, 0.8906], ["Ge", 0.7316, 0.0371, 0.6145], ["Ge", 0.1775, 0.3692, 0.2976], ["O", 0.8798, 0.6702, 0.7051], ["O", 0.9088, 0.6443, 0.2184], ["O", 0.4441, 0.206, 0.431], ["O", 0.0485, 0.5665, 0.5725], ["Ge", 0.9219, 0.864, 0.0271], ["O", 0.3529, 0.7594, 0.9918], ["O", 0.8571, 0.6053, 0.9488], ["Ge", 0.633, 0.4331, 0.7151], ["Ge", 0.9907, 0.3055, 0.7995], ["O", 0.2493, 0.2154, 0.5653]]}, "structure_after_r2scan": {"lattice_angstrom": [[12.439, 0.23, -0.168], [0.23, 12.505, -0.338], [-0.168, -0.338, 12.405]], "sites_fractional": [["Ge", 0.8153, 0.1626, 0.4186], ["O", 0.9155, 0.8381, 0.893], ["O", 0.2096, 0.3212, 0.0745], ["O", 0.0513, 0.6522, 0.8538], ["O", 0.5269, 0.8365, 0.5285], ["O", 0.8313, 0.8207, 0.3468], ["Ge", 0.4675, 0.7212, 0.4747], ["Ge", 0.7485, 0.2183, 0.7765], ["O", 0.4195, 0.6495, 0.5811], ["Ti", 0.7987, 0.7469, 0.2222], ["O", 0.0481, 0.8327, 0.7137], ["O", 0.9597, 0.7605, 0.5232], ["Ti", 0.7545, 0.2946, 0.0226], ["O", 0.3426, 0.0412, 0.7661], ["O", 0.4873, 0.9645, 0.3471], ["O", 0.8894, 0.2266, 0.7808], ["O", 0.1673, 0.4779, 0.2114], ["Ti", 0.086, 0.7009, 0.2031], ["O", 0.9403, 0.4457, 0.8276], ["O", 0.0085, 0.9445, 0.4844], ["Ge", 0.2351, 0.8185, 0.3974], ["Ge", 0.9811, 0.5531, 0.9128], ["O", 0.2604, 0.5657, 0.4466], ["O", 0.3131, 0.3366, 0.3106], ["Ge", 0.9515, 0.1249, 0.0836], ["Ge", 0.5757, 0.6784, 0.1071], ["O", 0.0556, 0.515, 0.0279], ["O", 0.1302, 0.7977, 0.2993], ["O", 0.5032, 0.4384, 0.7586], ["O", 0.4597, 0.4469, 0.4673], ["O", 0.6131, 0.0472, 0.5261], ["O", 0.3633, 0.7537, 0.381], ["O", 0.6861, 0.2401, 0.9014], ["O", 0.217, 0.6657, 0.1537], ["Ge", 0.5069, 0.9676, 0.4881], ["Ge", 0.8758, 0.9198, 0.4431], ["O", 0.6507, 0.4969, 0.5805], ["O", 0.0982, 0.2606, 0.258], ["O", 0.8555, 0.5688, 0.4365], ["Ge", 0.3633, 0.5278, 0.5363], ["Ge", 0.1797, 0.4575, 0.0705], ["O", 0.6957, 0.3148, 0.6912], ["Ge", 0.0722, 0.8532, 0.5745], ["O", 0.7018, 0.2954, 0.1566], ["O", 0.6723, 0.6788, 0.2116], ["O", 0.8094, 0.8148, 0.1007], ["Ge", 0.9629, 0.283, 0.2884], ["Ge", 0.3854, 0.1683, 0.5569], ["O", 0.1163, 0.4072, 0.4168], ["O", 0.1982, 0.9547, 0.8681], ["Ge", 0.4132, 0.8558, 0.0569], ["Ge", 0.3594, 0.9816, 0.2855], ["Ge", 0.1255, 0.543, 0.4585], ["Ge", 0.3298, 0.6374, 0.074], ["O", 0.342, 0.8934, 0.1731], ["Ge", 0.7367, 0.5495, 0.931], ["O", 0.7034, 0.5291, 0.7948], ["O", 0.6922, 0.2056, 0.3627], ["Ge", 0.2047, 0.0055, 0.7357], ["Ge", 0.9258, 0.5454, 0.3181], ["Ge", 0.1912, 0.2463, 0.6959], ["O", 0.456, 0.6168, 0.1398], ["Ge", 0.5869, 0.5001, 0.4523], ["O", 0.2868, 0.1501, 0.9679], ["O", 0.1737, 0.769, 0.5078], ["O", 0.0257, 0.7838, 0.0995], ["O", 0.9113, 0.1733, 0.2123], ["O", 0.2888, 0.5161, 0.0112], ["O", 0.8048, 0.1535, 0.5575], ["O", 0.341, 0.112, 0.2418], ["O", 0.4607, 0.2492, 0.6477], ["O", 0.3137, 0.451, 0.6339], ["O", 0.5087, 0.266, 0.2374], ["O", 0.7195, 0.0853, 0.7356], ["O", 0.7666, 0.4326, 0.9969], ["O", 0.8826, 0.2216, 0.0089], ["Ge", 0.6379, 0.3008, 0.2794], ["O", 0.0876, 0.1234, 0.0544], ["O", 0.073, 0.3255, 0.6848], ["Ti", 0.9194, 0.6385, 0.5641], ["O", 0.6497, 0.4287, 0.3456], ["O", 0.5451, 0.814, 0.0871], ["O", 0.8388, 0.0318, 0.3672], ["O", 0.9232, 0.4163, 0.2562], ["O", 0.1767, 0.9476, 0.6128], ["O", 0.2907, 0.3099, 0.7817], ["O", 0.9132, 0.2597, 0.4137], ["O", 0.9113, 0.9945, 0.0627], ["O", 0.6262, 0.6183, 0.9881], ["O", 0.4213, 0.9615, 0.9735], ["O", 0.2608, 0.9531, 0.3771], ["O", 0.567, 0.6341, 0.4162], ["Ge", 0.3993, 0.225, 0.3053], ["Ge", 0.9716, 0.7523, 0.79], ["O", 0.0853, 0.293, 0.9037], ["O", 0.1391, 0.1335, 0.7506], ["O", 0.7997, 0.9233, 0.5634], ["O", 0.3987, 0.0293, 0.5578], ["Ge", 0.3954, 0.3619, 0.7101], ["O", 0.0558, 0.6028, 0.3471], ["Ge", 0.163, 0.215, 0.991], ["Ge", 0.3175, 0.0259, 0.9042], ["Ge", 0.7341, 0.0456, 0.5996], ["Ge", 0.1791, 0.368, 0.2939], ["O", 0.883, 0.6773, 0.7045], ["O", 0.9088, 0.6393, 0.2152], ["O", 0.4403, 0.1959, 0.4347], ["O", 0.0519, 0.5689, 0.5736], ["Ge", 0.9222, 0.8569, 0.0332], ["O", 0.3454, 0.7467, 0.994], ["O", 0.8575, 0.6176, 0.9494], ["Ge", 0.6345, 0.4415, 0.7064], ["Ge", 0.9923, 0.3159, 0.798], ["O", 0.2498, 0.2106, 0.571]]}, "run_times": ["r²SCAN and HSE06 on the channel's crystal in our DFT code (4 atoms): 11 s on 16 vCPUs (Intel Xeon).", "melt, quench and vibrations of the glass with PET-MAD, 6 runs (114 atoms): 1,868 to 2,656 s each on 4 vCPUs (AMD EPYC).", "r²SCAN relaxation of the glass in our DFT code, 6 runs (114 atoms): 169 to 753 s each on 16 vCPUs (AMD EPYC).", "levels of the glass in our DFT code, once with HSE06 and twice with dielectric-dependent PBE0, 6 runs (114 atoms): 479 to 889 s each on 16 vCPUs (AMD EPYC, Intel Xeon).", "melt and quench of the insulator on the channel with PET-MAD, 10 runs (297 atoms): 1,477 to 2,545 s each on 16 vCPUs (AMD EPYC).", "r²SCAN relaxation of the stack in our DFT code, 10 runs (387 atoms): 447 to 1,487 s each on 16 vCPUs (Intel Xeon)."]}